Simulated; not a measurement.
{"material": "MoN on AlP(110)", "family": "semiconductors under one contact", "design": {"semiconductor": "AlP", "face": "(110)", "contact": "MoN"}, "name": "MoN on AlP(110)", "semiconductor": "AlP", "semiconductor_face": "(110)", "contact": "MoN", "contact_structure": "rock salt", "contact_space_group": "Fm-3m", "spin": "none, so any magnetic order is left out", "terminating_element": null, "segregated_element": null, "method": "Periodic cells of alternating semiconductor and contact, each with two interfaces and its own orientation of the contact, which takes the strain. The learned potential PET-MAD chose each cell's endings and arrangement. Our DFT code then relaxed all but the semiconductor's middle in r²SCAN (PAW, 480 eV). A barrier joins r²SCAN's Fermi level to the bulk's HSE06 band edges through the electrostatic potential in that middle, with spin–orbit coupling in the valence edge. It and the interface energy are means of the cell's two interfaces. The interface energy is against the bulk semiconductor and a bulk supercell of the strained contact that is free to distort, at the chemical potentials given, which are in the middle of any range that is left free, and against the pure element for any added atoms. That supercell has the area in which the cell was searched, and is at least 8 Å thick. The interface energy with no reservoir has each cell at the potentials that favour it least, of those that the two crystals allow. A relaxation has settled once its forces are under 0.12 eV/Å and the next step promises under 0.03 eV, or once they are under 0.35 eV/Å and two steps have gained under 0.03 eV.", "check_against_measurements": {"summary": "The calculated electron barriers were compared with 84 published values, for cleanly laid metals and a few silicides on 16 semiconductors, and their difference between two semiconductors under one contact was 0.42 eV off (root mean square), or 0.38 eV without two partly finished cases. Diamond, SiC, GaN and ZnO were then set aside, as their barriers had been 0.6 to 1.2 eV off in separate checks of changing the contact, and on the other eleven it was 0.30 eV off, against 0.58 eV for predicting none, with barriers that were 0.16 eV too low on average, and nearly 0.4 eV on ZnS, ZnTe and CdTe. The difference between two contacts on one III–V crystal was worse than predicting none, and so was that between two nitrides or other such compounds on Si or Ge. On Ge, counting a later comparison, six of the seven contacts that were calculated under 0.35 eV measure 0.49 to 0.60. The ordered alloys, InAs, GaSb, AlSb, AlP, BP, BAs, BeTe, CdSe, the polar faces of CdS, compound contacts on any of these but Si and Ge, hole barriers, interface energies and the effect of changing the face are unchecked.", "properties": {"electron barrier": {"bar": "missed, with an error in a change of 0.42 eV, against a bar of 0.40 and 1.50 for predicting no change, once two partly finished cases are counted", "least_change_taken_as_resolved": "0.45 eV"}}, "failed": {"a barrier's change between two contacts on one III–V crystal": "an error in a change of 0.22 eV, against a bar of 0.40 and 0.17 for predicting no change", "a barrier's change between two nitrides or other such compounds on Si or Ge": "an error in a change of 0.36 eV, against a bar of 0.40 and 0.26 for predicting no change"}}, "notes": ["every interface is clean and at 0 K; the search lets the outer 3 to 4 Å of each crystal mix, which for a reactive metal can take up most or all of the contact, as that may be only 11 Å thick", "the search is short and can miss the lowest arrangement, and the barriers have no image lowering or band bending", "the k-mesh is shifted to leave out the zone's centre, so states at a band's very edge aren't sampled; a negative barrier means that the Fermi level lies in the band, and its size is rough", "VASP supplied the band edges' small steps from the k-mesh to the true extrema, and the spin–orbit shift"], "caution": "Some of these results are doubtful; see the notes after them.", "electron_barrier_eV": 0.77, "hole_barrier_eV": 1.49, "hse06_band_gap_eV": 2.26, "interface_energy_J_per_m2": 0.06, "interface_energy_with_no_reservoir_J_per_m2": 0.37, "values_are": "means over the cells", "cells_without_a_result": 0, "barrier_standard_error_eV": 0.19, "barrier_standard_error_is": "from these cells' scatter", "chemical_potentials_against_the_elements_eV": {"Al": -0.75, "P": -0.75, "Mo": -0.08, "N": -0.08}, "cells": [{"contact_face": "(111)", "contact_strains_percent": [0.7, -5.6], "area_angstrom2": 84.7, "formula": "Al61Mo55N66P55", "electron_barrier_eV": 0.81, "hole_barrier_eV": 1.45, "interface_energy_J_per_m2": -0.05, "rough_electron_barriers_at_the_semiconductors_upper_and_lower_faces_from_the_field_in_its_middle_eV": [0.91, 0.7], "k_mesh": [4, 2, 1], "largest_force_eV_per_angstrom": 0.122, "relaxation_settled": true, "thickest_mixed_layer_angstrom": 0.3, "contact_atoms": 121, "contact_atoms_over_3.6_angstrom_from_the_semiconductors": 75, "structure_from_the_learned_potential": {"lattice_angstrom": [[7.738, 0.0, 0.0], [0.0, 10.944, 0.0], [-0.581, 5.366, 42.277]], "species": ["N", "N", "N", "N", "N", "N", "N", "N", "N", "N", "N", "Mo", "Mo", "Mo", "Mo", "Mo", "Mo", "Mo", "Mo", "Mo", "Mo", "Mo", "N", "N", "N", "N", "N", "N", "N", "N", "N", "N", "N", "Al", "Al", "P", "Al", "Al", "Al", "P", "P", "Al", "P", "Al", "P", "P", "Al", "P", "Al", "P", "P", "P", "Al", "P", "Al", "Al", "Al", "Al", "Al", "Al", "Al", "P", "P", "P", "P", "Al", "P", "Al", "P", "Al", "P", "Al", "P", "Al", "P", "Al", "P", "Al", "P", "Al", "P", "Al", "P", "Al", "P", "Al", "P", "Al", "P", "Al", "P", "Al", "P", "Al", "P", "Al", "P", "Al", "P", "Al", "P", "Al", "P", "Al", "P", "Al", "P", "Al", "P", "Al", "P", "Al", "P", "Al", "P", "Al", "P", "Al", "P", "Al", "P", "P", "P", "P", "P", "Al", "Al", "Al", "Al", "Al", "Al", "Al", "P", "Al", "P", "P", "P", "P", "P", "P", "P", "Al", "Al", "Al", "Al", "Al", "N", "Al", "Al", "N", "Al", "N", "N", "N", "N", "N", "N", "N", "N", "N", "Mo", "Mo", "Mo", "Mo", "Mo", "Mo", "Mo", "Mo", "Mo", "Mo", "Mo", "N", "N", "N", "N", "N", "N", "N", "N", "N", "N", "N", "Mo", "Mo", "Mo", "Mo", "Mo", "Mo", "Mo", "Mo", "Mo", "Mo", "Mo", "N", "N", "N", "N", "N", "N", "N", "N", "N", "N", "N", "Mo", "Mo", "Mo", "Mo", "Mo", "Mo", "Mo", "Mo", "Mo", "Mo", "Mo", "N", "N", "N", "N", "N", "N", "N", "N", "N", "N", "N", "Mo", "Mo", "Mo", "Mo", "Mo", "Mo", "Mo", "Mo", "Mo", "Mo", "Mo"], "cartesian_positions_angstrom": [[1.326, 2.468, -17.678], [5.508, 9.348, -17.707], [7.679, 7.469, -17.691], [4.087, 3.419, -17.678], [2.713, 8.472, -17.595], [2.04, 5.438, -17.628], [6.16, 1.482, -17.716], [4.875, 6.457, -17.516], [0.538, 10.422, -17.615], [6.977, 4.518, -17.537], [3.393, 0.392, -17.589], [1.726, 0.934, -16.25], [3.123, 6.831, -16.193], [0.468, 5.908, -16.255], [6.464, 10.609, -16.239], [7.478, 2.755, -16.216], [6.117, 7.943, -16.219], [4.394, 1.824, -16.224], [1.027, 8.578, -16.183], [3.966, 9.584, -16.19], [5.179, 4.543, -16.137], [2.333, 3.636, -16.155], [3.538, 5.03, -15.109], [5.72, 2.957, -15.069], [0.692, 4.154, -15.048], [7.643, 0.995, -15.027], [2.212, 10.028, -14.999], [7.249, 9.226, -14.978], [4.468, 7.889, -14.922], [1.544, 7.091, -14.878], [4.922, 11.085, -14.872], [2.772, 2.114, -14.857], [6.361, 5.992, -14.712], [0.637, 10.492, -14.001], [6.055, 1.476, -13.926], [5.314, 6.989, -13.728], [3.551, 10.572, -13.667], [7.657, 5.051, -13.614], [3.574, 5.438, -13.3], [2.337, 1.533, -13.279], [1.581, 6.701, -13.196], [5.931, 8.28, -11.754], [0.039, 9.766, -11.744], [5.773, 2.521, -11.609], [3.896, 9.48, -11.634], [7.63, 3.995, -11.532], [1.861, 8.289, -11.49], [3.952, 4.089, -11.48], [1.969, 2.867, -11.441], [5.86, 6.923, -9.767], [1.925, 6.814, -9.658], [1.95, 1.352, -9.65], [7.737, 10.971, -9.688], [5.774, 1.315, -9.603], [3.866, 10.897, -9.686], [7.71, 5.464, -9.674], [3.934, 5.543, -9.639], [5.824, 8.223, -7.765], [5.796, 2.735, -7.71], [1.928, 8.19, -7.718], [1.953, 2.753, -7.719], [0.018, 9.582, -7.763], [7.736, 4.097, -7.743], [3.862, 9.547, -7.748], [3.887, 4.136, -7.731], [0.006, -0.0, -5.806], [5.812, 6.851, -5.828], [-0.004, 5.467, -5.799], [5.804, 1.357, -5.798], [3.871, -0.01, -5.806], [1.932, 6.829, -5.795], [3.878, 5.484, -5.786], [1.944, 1.367, -5.806], [1.935, 2.736, -3.869], [0.0, 9.576, -3.869], [1.935, 8.208, -3.869], [0.0, 4.104, -3.869], [5.804, 2.736, -3.869], [3.869, 9.576, -3.869], [5.804, 8.208, -3.869], [3.869, 4.104, -3.869], [3.869, 5.472, -1.935], [1.935, 1.368, -1.935], [3.869, 10.944, -1.935], [1.935, 6.84, -1.935], [0.0, 5.472, -1.935], [5.804, 1.368, -1.935], [0.0, 10.944, -1.935], [5.804, 6.84, -1.935], [5.804, 8.208, 0.0], [3.869, 4.104, 0.0], [5.804, 2.736, 0.0], [3.869, 9.576, 0.0], [1.935, 8.208, 0.0], [0.0, 4.104, 0.0], [1.935, 2.736, 0.0], [0.0, 9.576, 0.0], [0.0, 0.0, 1.935], [5.804, 6.84, 1.935], [0.0, 5.472, 1.935], [5.804, 1.368, 1.935], [3.869, 0.0, 1.935], [1.935, 6.84, 1.935], [3.869, 5.472, 1.935], [1.935, 1.368, 1.935], [1.935, 2.736, 3.869], [0.0, 9.576, 3.869], [1.935, 8.208, 3.869], [0.0, 4.104, 3.869], [5.804, 2.736, 3.869], [3.869, 9.576, 3.869], [5.804, 8.208, 3.869], [3.869, 4.104, 3.869], [3.857, 5.479, 5.788], [1.933, 1.384, 5.846], [3.857, 0.01, 5.793], [1.934, 6.851, 5.836], [-0.001, 5.478, 5.793], [5.8, 1.359, 5.796], [0.011, 0.013, 5.779], [5.798, 6.849, 5.823], [7.713, 4.06, 7.691], [3.832, 4.081, 7.694], [0.04, 9.576, 7.682], [3.869, 9.615, 7.739], [5.808, 8.25, 7.754], [5.765, 2.718, 7.733], [1.963, 8.207, 7.804], [1.915, 2.706, 7.843], [7.733, 5.521, 9.515], [3.884, 5.475, 9.58], [-0.002, 10.943, 9.581], [5.776, 6.852, 9.661], [3.804, 10.939, 9.699], [1.916, 6.828, 9.768], [5.81, 1.326, 9.664], [1.916, 1.419, 9.921], [4.209, 4.049, 11.417], [0.224, 4.33, 11.507], [7.462, 9.485, 11.383], [3.611, 9.339, 11.469], [5.6, 8.02, 11.765], [6.217, 2.704, 11.544], [1.555, 8.113, 11.849], [2.186, 2.985, 11.884], [7.494, 6.004, 13.158], [5.786, 6.79, 13.229], [4.539, 5.354, 13.288], [7.462, 10.886, 13.198], [6.759, 1.729, 13.088], [3.123, 10.344, 13.434], [0.884, 7.546, 13.689], [2.222, 2.673, 13.762], [1.386, 10.77, 14.208], [3.019, 5.74, 14.293], [4.157, 0.643, 14.295], [3.679, 8.861, 14.478], [5.02, 3.944, 14.538], [0.04, 4.82, 14.605], [6.501, 9.838, 14.482], [5.458, 2.086, 14.598], [0.379, 2.897, 14.523], [7.042, 8.009, 15.188], [1.767, 8.847, 15.331], [1.361, 6.283, 15.418], [3.807, 7.172, 15.461], [2.462, 1.356, 15.389], [3.03, 3.858, 15.378], [4.879, 10.145, 15.691], [6.2, 4.993, 15.944], [7.552, 11.066, 15.883], [5.802, 1.113, 16.317], [6.557, 3.548, 17.246], [0.577, 2.022, 16.287], [0.271, 9.232, 16.779], [7.415, 6.573, 16.779], [2.906, 10.463, 16.625], [5.333, 8.295, 16.717], [1.716, 4.664, 16.836], [3.747, 2.536, 16.844], [4.307, 5.514, 16.784], [2.434, 7.533, 16.914], [0.066, 4.915, 18.084], [4.827, 4.027, 18.189], [1.939, 2.722, 17.685], [0.814, 7.752, 18.324], [5.704, 6.55, 17.996], [2.721, 5.83, 18.306], [1.367, 10.878, 17.996], [6.307, 9.782, 18.009], [3.781, 9.064, 17.926], [7.016, 1.636, 17.927], [4.358, 0.704, 17.839], [0.43, 3.031, 19.232], [5.345, 2.167, 19.242], [2.619, 1.172, 19.112], [1.017, 6.004, 19.655], [6.156, 5.135, 19.577], [3.041, 3.949, 19.404], [1.994, 9.279, 19.306], [6.674, 8.034, 19.253], [4.06, 7.31, 19.31], [7.443, 11.098, 19.488], [4.751, 10.106, 19.457], [7.126, 6.68, 20.899], [4.257, 5.422, 20.398], [1.381, 4.156, 20.75], [0.224, 9.231, 20.552], [5.322, 8.404, 20.836], [2.31, 7.455, 20.442], [1.079, 1.508, 20.612], [5.723, 0.675, 20.676], [3.121, 10.666, 20.681], [6.625, 3.332, 20.659], [3.637, 2.279, 20.612], [7.591, 4.855, 22.006], [4.817, 3.743, 21.875], [2.135, 2.721, 22.09], [0.756, 7.811, 22.049], [5.269, 6.518, 21.84], [2.683, 5.742, 21.946], [1.3, 10.619, 21.859], [6.31, 9.859, 22.022], [3.477, 8.768, 21.895], [7.039, 1.689, 21.98], [4.189, 0.789, 22.157], [6.863, 8.283, 23.332], [3.906, 7.1, 23.297], [1.141, 6.13, 23.336], [7.546, 11.118, 23.307], [4.715, 10.156, 23.472], [1.902, 9.154, 23.29], [0.479, 3.272, 23.31], [5.416, 2.146, 23.288], [2.627, 1.198, 23.445], [5.999, 5.139, 23.323], [3.262, 4.148, 23.296]]}, "structure_relaxed_in_r2scan": {"lattice_angstrom": [[7.738, 0.0, 0.0], [0.0, 10.944, 0.0], [-0.569, 5.303, 42.343]], "species": ["N", "N", "N", "N", "N", "N", "N", "N", "N", "N", "N", "Mo", "Mo", "Mo", "Mo", "Mo", "Mo", "Mo", "Mo", "Mo", "Mo", "Mo", "N", "N", "N", "N", "N", "N", "N", "N", "N", "N", "N", "Al", "Al", "P", "Al", "Al", "Al", "P", "P", "Al", "P", "Al", "P", "P", "Al", "P", "Al", "P", "P", "P", "Al", "P", "Al", "Al", "Al", "Al", "Al", "Al", "Al", "P", "P", "P", "P", "Al", "P", "Al", "P", "Al", "P", "Al", "P", "Al", "P", "Al", "P", "Al", "P", "Al", "P", "Al", "P", "Al", "P", "Al", "P", "Al", "P", "Al", "P", "Al", "P", "Al", "P", "Al", "P", "Al", "P", "Al", "P", "Al", "P", "Al", "P", "Al", "P", "Al", "P", "Al", "P", "Al", "P", "Al", "P", "Al", "P", "Al", "P", "Al", "P", "P", "P", "P", "P", "Al", "Al", "Al", "Al", "Al", "Al", "Al", "P", "Al", "P", "P", "P", "P", "P", "P", "P", "Al", "Al", "Al", "Al", "Al", "N", "Al", "Al", "N", "Al", "N", "N", "N", "N", "N", "N", "N", "N", "N", "Mo", "Mo", "Mo", "Mo", "Mo", "Mo", "Mo", "Mo", "Mo", "Mo", "Mo", "N", "N", "N", "N", "N", "N", "N", "N", "N", "N", "N", "Mo", "Mo", "Mo", "Mo", "Mo", "Mo", "Mo", "Mo", "Mo", "Mo", "Mo", "N", "N", "N", "N", "N", "N", "N", "N", "N", "N", "N", "Mo", "Mo", "Mo", "Mo", "Mo", "Mo", "Mo", "Mo", "Mo", "Mo", "Mo", "N", "N", "N", "N", "N", "N", "N", "N", "N", "N", "N", "Mo", "Mo", "Mo", "Mo", "Mo", "Mo", "Mo", "Mo", "Mo", "Mo", "Mo"], "cartesian_positions_angstrom": [[1.363, 2.482, -17.716], [5.487, 9.367, -17.733], [7.628, 7.436, -17.66], [4.133, 3.436, -17.783], [2.695, 8.484, -17.626], [2.055, 5.447, -17.675], [6.181, 1.46, -17.82], [4.826, 6.472, -17.595], [0.519, 10.412, -17.683], [7.009, 4.496, -17.555], [3.386, 0.401, -17.669], [1.737, 0.963, -16.286], [3.122, 6.857, -16.226], [0.533, 5.903, -16.258], [6.448, 10.629, -16.279], [7.529, 2.76, -16.222], [6.13, 8.031, -16.21], [4.415, 1.843, -16.256], [1.02, 8.6, -16.203], [3.965, 9.58, -16.201], [5.076, 4.461, -16.165], [2.366, 3.694, -16.102], [3.502, 5.066, -15.087], [5.728, 2.991, -15.068], [0.694, 4.138, -15.023], [7.645, 1.013, -15.044], [2.209, 10.049, -15.034], [7.239, 9.273, -14.971], [4.488, 7.93, -14.925], [1.558, 7.124, -14.895], [4.923, 11.099, -14.905], [2.781, 2.134, -14.881], [6.356, 6.031, -14.708], [0.652, 10.529, -13.997], [6.052, 1.495, -13.996], [5.294, 6.986, -13.734], [3.557, 10.572, -13.695], [7.63, 5.059, -13.628], [3.548, 5.456, -13.287], [2.35, 1.517, -13.299], [1.547, 6.702, -13.222], [5.926, 8.266, -11.759], [0.034, 9.757, -11.752], [5.771, 2.496, -11.638], [3.89, 9.484, -11.655], [7.6, 4.008, -11.536], [1.858, 8.279, -11.513], [3.943, 4.063, -11.489], [1.937, 2.869, -11.473], [5.842, 6.916, -9.765], [1.915, 6.816, -9.664], [1.937, 1.359, -9.665], [7.735, 10.966, -9.704], [5.768, 1.308, -9.62], [3.85, 10.903, -9.713], [7.7, 5.466, -9.678], [3.919, 5.53, -9.661], [5.813, 8.226, -7.776], [5.79, 2.73, -7.729], [1.921, 8.19, -7.728], [1.945, 2.746, -7.737], [0.01, 9.585, -7.768], [7.728, 4.097, -7.746], [3.851, 9.557, -7.761], [3.879, 4.133, -7.739], [0.002, -0.001, -5.814], [5.808, 6.853, -5.83], [-0.008, 5.466, -5.806], [5.798, 1.36, -5.799], [3.866, -0.012, -5.817], [1.928, 6.831, -5.796], [3.875, 5.48, -5.796], [1.939, 1.372, -5.809], [1.935, 2.736, -3.869], [0.0, 9.576, -3.869], [1.935, 8.208, -3.869], [0.0, 4.104, -3.869], [5.804, 2.736, -3.869], [3.869, 9.576, -3.869], [5.804, 8.208, -3.869], [3.869, 4.104, -3.869], [3.869, 5.472, -1.935], [1.935, 1.368, -1.935], [3.869, 10.944, -1.935], [1.935, 6.84, -1.935], [0.0, 5.472, -1.935], [5.804, 1.368, -1.935], [0.0, 10.944, -1.935], [5.804, 6.84, -1.935], [5.804, 8.208, 0.0], [3.869, 4.104, 0.0], [5.804, 2.736, 0.0], [3.869, 9.576, 0.0], [1.935, 8.208, 0.0], [0.0, 4.104, 0.0], [1.935, 2.736, 0.0], [0.0, 9.576, 0.0], [0.0, 0.0, 1.935], [5.804, 6.84, 1.935], [0.0, 5.472, 1.935], [5.804, 1.368, 1.935], [3.869, 0.0, 1.935], [1.935, 6.84, 1.935], [3.869, 5.472, 1.935], [1.935, 1.368, 1.935], [1.935, 2.736, 3.869], [0.0, 9.576, 3.869], [1.935, 8.208, 3.869], [0.0, 4.104, 3.869], [5.804, 2.736, 3.869], [3.869, 9.576, 3.869], [5.804, 8.208, 3.869], [3.869, 4.104, 3.869], [3.866, 5.475, 5.801], [1.938, 1.389, 5.843], [3.862, 0.012, 5.794], [1.941, 6.854, 5.841], [0.002, 5.48, 5.792], [5.804, 1.365, 5.808], [0.016, 0.013, 5.784], [5.803, 6.857, 5.819], [7.722, 4.059, 7.68], [3.843, 4.086, 7.716], [0.045, 9.582, 7.691], [3.874, 9.625, 7.742], [5.811, 8.254, 7.751], [5.775, 2.716, 7.764], [1.972, 8.209, 7.817], [1.927, 2.709, 7.844], [7.738, 5.51, 9.51], [3.901, 5.459, 9.626], [0.014, 10.965, 9.588], [5.787, 6.853, 9.642], [3.82, 10.95, 9.708], [1.923, 6.824, 9.781], [5.819, 1.352, 9.726], [1.934, 1.435, 9.916], [4.23, 4.079, 11.507], [0.23, 4.318, 11.49], [7.484, 9.486, 11.369], [3.634, 9.333, 11.452], [5.632, 8.019, 11.738], [6.226, 2.708, 11.651], [1.579, 8.121, 11.854], [2.19, 3.007, 11.89], [7.522, 5.989, 13.118], [5.865, 6.809, 13.158], [4.577, 5.414, 13.396], [7.441, 10.865, 13.2], [6.792, 1.746, 13.199], [3.144, 10.308, 13.436], [0.925, 7.527, 13.693], [2.136, 2.66, 13.742], [1.393, 10.713, 14.166], [3.054, 5.765, 14.4], [4.166, 0.637, 14.272], [3.689, 8.822, 14.468], [5.013, 3.917, 14.586], [0.02, 4.847, 14.581], [6.494, 9.768, 14.476], [5.415, 2.056, 14.783], [0.315, 2.93, 14.572], [7.008, 7.95, 15.152], [1.796, 8.74, 15.31], [1.357, 6.23, 15.377], [3.97, 7.239, 15.664], [2.439, 1.34, 15.336], [3.021, 3.838, 15.403], [4.838, 10.074, 15.718], [6.159, 5.045, 15.956], [7.612, 11.02, 15.834], [5.862, 0.981, 16.394], [6.559, 3.427, 17.168], [0.595, 1.966, 16.269], [0.355, 9.212, 16.744], [7.401, 6.576, 16.802], [2.905, 10.44, 16.627], [5.418, 8.337, 16.843], [1.65, 4.57, 16.898], [3.779, 2.374, 16.757], [4.282, 5.456, 16.865], [2.324, 7.402, 16.877], [-0.061, 4.86, 18.012], [4.896, 3.993, 18.184], [1.998, 2.626, 17.62], [0.83, 7.696, 18.37], [5.712, 6.543, 18.033], [2.668, 5.746, 18.352], [1.293, 10.763, 18.013], [6.548, 9.842, 18.062], [3.673, 8.919, 17.824], [7.072, 1.588, 17.97], [4.342, 0.536, 17.83], [0.485, 3.004, 19.192], [5.302, 2.053, 19.223], [2.613, 1.082, 19.148], [0.962, 5.95, 19.616], [6.129, 5.032, 19.565], [3.082, 3.851, 19.284], [2.055, 9.162, 19.364], [6.699, 7.992, 19.376], [4.027, 7.162, 19.292], [7.505, 11.049, 19.537], [4.783, 9.941, 19.329], [7.086, 6.656, 20.956], [4.208, 5.341, 20.408], [1.456, 4.081, 20.688], [0.303, 9.135, 20.559], [5.245, 8.438, 20.943], [2.323, 7.34, 20.432], [1.118, 1.523, 20.589], [5.749, 0.632, 20.666], [3.26, 10.593, 20.64], [6.7, 3.214, 20.62], [3.651, 2.254, 20.6], [7.579, 4.678, 21.988], [4.83, 3.653, 21.962], [2.048, 2.653, 22.128], [0.676, 7.754, 22.089], [5.228, 6.457, 21.818], [2.653, 5.57, 21.967], [1.435, 10.698, 22.0], [6.394, 9.816, 22.081], [3.336, 8.511, 21.857], [6.972, 1.694, 22.056], [4.217, 0.712, 22.149], [6.885, 8.227, 23.405], [3.918, 7.038, 23.327], [1.146, 6.083, 23.358], [7.578, 11.086, 23.359], [4.821, 10.131, 23.466], [1.936, 9.107, 23.346], [0.457, 3.112, 23.396], [5.384, 2.093, 23.381], [2.608, 1.102, 23.438], [6.015, 5.049, 23.313], [3.248, 4.064, 23.346]]}}, {"contact_face": "(111)", "contact_strains_percent": [3.3, -5.1], "area_angstrom2": 63.5, "formula": "Al42Mo40N48P42", "electron_barrier_eV": 1.07, "hole_barrier_eV": 1.19, "interface_energy_J_per_m2": 0.08, "rough_electron_barriers_at_the_semiconductors_upper_and_lower_faces_from_the_field_in_its_middle_eV": [1.15, 0.99], "k_mesh": [6, 2, 1], "largest_force_eV_per_angstrom": 0.134, "relaxation_settled": false, "thickest_mixed_layer_angstrom": 0.0, "contact_atoms": 88, "contact_atoms_over_3.6_angstrom_from_the_semiconductors": 56, "structure_from_the_learned_potential": {"lattice_angstrom": [[0.0, 5.472, 0.0], [-11.608, 0.0, 0.0], [-1.804, 1.709, 41.126]], "species": ["N", "N", "N", "N", "N", "N", "N", "N", "Mo", "Mo", "Mo", "Mo", "Mo", "Mo", "Mo", "Mo", "N", "N", "N", "N", "N", "N", "N", "N", "Al", "Al", "Al", "P", "P", "P", "P", "Al", "Al", "Al", "P", "P", "Al", "P", "P", "P", "Al", "Al", "Al", "Al", "Al", "P", "P", "P", "Al", "P", "Al", "P", "Al", "P", "Al", "P", "Al", "P", "Al", "P", "Al", "P", "Al", "P", "Al", "P", "Al", "P", "Al", "P", "Al", "P", "Al", "P", "Al", "P", "Al", "P", "Al", "P", "Al", "P", "Al", "P", "Al", "P", "Al", "P", "Al", "P", "P", "P", "P", "Al", "Al", "Al", "Al", "P", "Al", "Al", "P", "P", "P", "Al", "P", "P", "Al", "Al", "Mo", "N", "N", "N", "N", "N", "N", "N", "N", "Mo", "Mo", "Mo", "Mo", "Mo", "Mo", "Mo", "N", "N", "N", "N", "N", "N", "N", "N", "Mo", "Mo", "Mo", "Mo", "Mo", "Mo", "Mo", "Mo", "N", "N", "N", "N", "N", "N", "N", "N", "Mo", "Mo", "Mo", "Mo", "Mo", "Mo", "Mo", "Mo", "N", "N", "N", "N", "N", "N", "N", "N", "Mo", "Mo", "Mo", "Mo", "Mo", "Mo", "Mo", "Mo"], "cartesian_positions_angstrom": [[-9.16, 2.759, -17.766], [-7.742, 5.593, -17.737], [-6.281, 2.788, -17.676], [-3.347, 2.776, -17.714], [-10.637, 5.402, -17.645], [-4.796, 5.405, -17.656], [-0.47, 2.814, -17.592], [-1.944, 5.576, -17.564], [-6.162, 1.054, -16.377], [-9.281, 1.066, -16.393], [-0.385, 1.103, -16.231], [-3.463, 1.117, -16.25], [-7.803, 3.426, -16.259], [-4.8, 3.544, -16.23], [-2.022, 3.559, -16.158], [-10.506, 3.521, -16.213], [-6.371, 4.613, -15.342], [-9.067, 4.664, -15.276], [-7.724, 1.721, -15.227], [-0.424, 4.625, -15.202], [-3.431, 4.7, -15.14], [-1.929, 1.853, -14.97], [-4.926, 1.907, -14.924], [-10.516, 1.886, -14.915], [-7.689, 5.501, -14.11], [-0.119, 5.235, -13.468], [-3.722, 5.299, -13.4], [-5.52, 1.314, -13.386], [-9.935, 1.283, -13.38], [-1.901, 1.316, -13.31], [-7.731, 4.199, -11.879], [-9.642, 2.806, -11.616], [-5.821, 2.817, -11.608], [-1.92, 2.734, -11.446], [-0.012, 4.055, -11.482], [-3.836, 4.053, -11.466], [-7.731, 5.439, -9.814], [-9.628, 1.382, -9.709], [-5.831, 1.381, -9.709], [-1.926, 1.328, -9.582], [-11.569, 5.499, -9.624], [-3.89, 5.498, -9.611], [-9.643, 2.73, -7.749], [-5.823, 2.729, -7.747], [-1.928, 2.759, -7.696], [-7.733, 4.12, -7.809], [-11.581, 4.099, -7.718], [-3.883, 4.096, -7.711], [0.014, 0.004, -5.793], [-1.93, 1.362, -5.793], [-7.736, -0.014, -5.828], [-9.659, 1.368, -5.811], [-3.876, 0.005, -5.79], [-5.812, 1.368, -5.81], [-9.673, 2.736, -3.869], [0.0, 4.104, -3.869], [-5.804, 2.736, -3.869], [-7.738, 4.104, -3.869], [-1.935, 2.736, -3.869], [-3.869, 4.104, -3.869], [-7.738, 0.0, -1.935], [-9.673, 1.368, -1.935], [-3.869, 0.0, -1.935], [-5.804, 1.368, -1.935], [0.0, 0.0, -1.935], [-1.935, 1.368, -1.935], [-5.804, 2.736, 0.0], [-7.738, 4.104, 0.0], [-1.935, 2.736, 0.0], [-3.869, 4.104, 0.0], [-9.673, 2.736, 0.0], [-11.608, 4.104, 0.0], [-3.869, 0.0, 1.935], [-5.804, 1.368, 1.935], [0.0, 0.0, 1.935], [-1.935, 1.368, 1.935], [-7.738, 0.0, 1.935], [-9.673, 1.368, 1.935], [-1.935, 2.736, 3.869], [-3.869, 4.104, 3.869], [-9.673, 2.736, 3.869], [-11.608, 4.104, 3.869], [-5.804, 2.736, 3.869], [-7.738, 4.104, 3.869], [-0.013, -0.002, 5.81], [-1.94, 1.372, 5.815], [-7.726, -0.011, 5.822], [-9.671, 1.351, 5.781], [-3.882, 0.015, 5.767], [-5.813, 1.38, 5.832], [-3.889, 4.105, 7.664], [-7.731, 4.101, 7.793], [-0.01, 4.084, 7.753], [-9.668, 2.752, 7.674], [-5.815, 2.714, 7.811], [-1.95, 2.737, 7.761], [-3.894, 5.532, 9.544], [-9.686, 1.313, 9.525], [-7.748, 5.496, 9.732], [-0.006, 5.48, 9.668], [-5.841, 1.388, 9.814], [-1.913, 1.354, 9.706], [-3.844, 3.828, 11.104], [-9.714, 2.556, 11.447], [-7.916, 4.065, 11.657], [-11.519, 4.082, 11.605], [-5.931, 2.751, 11.902], [-1.81, 2.644, 11.737], [-3.935, 5.081, 13.101], [-9.743, 1.716, 13.086], [-8.252, 4.425, 13.343], [-3.91, 1.516, 13.328], [-11.239, 4.493, 13.277], [-6.748, 1.686, 13.318], [-1.106, 1.777, 13.294], [-5.466, 4.174, 13.591], [-2.444, 4.294, 13.718], [-9.768, 5.6, 14.321], [-8.401, 2.43, 14.496], [-6.83, 5.558, 14.466], [-11.084, 2.53, 14.461], [-0.979, 5.633, 14.449], [-2.589, 2.373, 14.682], [-5.268, 2.343, 14.683], [-9.702, 3.481, 15.864], [-6.895, 3.351, 15.705], [-1.021, 3.391, 15.722], [-11.166, 0.211, 15.926], [-8.247, 0.452, 15.873], [-5.36, 0.376, 15.857], [-2.382, 0.512, 15.931], [-3.904, 3.324, 16.067], [-8.167, 4.234, 17.182], [-6.622, 1.655, 16.915], [-11.326, 4.097, 17.192], [-9.787, 1.581, 16.706], [-2.338, 4.223, 17.19], [-0.818, 1.624, 16.79], [-5.551, 4.113, 17.127], [-3.957, 1.455, 16.843], [-6.727, 5.352, 18.426], [-5.221, 2.329, 18.418], [-9.749, 5.281, 18.149], [-8.315, 2.257, 18.187], [-0.931, 5.325, 18.475], [-11.064, 2.297, 18.395], [-3.961, 5.207, 18.225], [-2.428, 2.232, 18.246], [-9.477, 3.572, 19.422], [-8.353, 0.595, 19.599], [-1.025, 3.397, 19.363], [-10.911, 0.601, 19.718], [-3.635, 3.554, 19.47], [-2.544, 0.577, 19.664], [-6.817, 3.399, 19.321], [-5.09, 0.589, 19.792], [-8.091, 4.317, 20.863], [-6.716, 1.622, 20.768], [-11.185, 4.164, 20.697], [-9.574, 1.87, 20.783], [-2.297, 4.295, 20.927], [-0.945, 1.613, 20.795], [-5.397, 4.141, 20.684], [-3.771, 1.841, 20.894], [-11.074, 2.603, 22.113], [-9.455, 5.66, 22.03], [-2.268, 2.624, 22.243], [-0.821, 5.365, 22.11], [-5.235, 2.632, 22.189], [-3.649, 5.634, 22.178], [-8.039, 2.615, 22.142], [-6.602, 5.352, 22.092]]}, "structure_relaxed_in_r2scan": {"lattice_angstrom": [[0.0, 5.472, 0.0], [-11.608, 0.0, 0.0], [-1.794, 1.537, 41.206]], "species": ["N", "N", "N", "N", "N", "N", "N", "N", "Mo", "Mo", "Mo", "Mo", "Mo", "Mo", "Mo", "Mo", "N", "N", "N", "N", "N", "N", "N", "N", "Al", "Al", "Al", "P", "P", "P", "P", "Al", "Al", "Al", "P", "P", "Al", "P", "P", "P", "Al", "Al", "Al", "Al", "Al", "P", "P", "P", "Al", "P", "Al", "P", "Al", "P", "Al", "P", "Al", "P", "Al", "P", "Al", "P", "Al", "P", "Al", "P", "Al", "P", "Al", "P", "Al", "P", "Al", "P", "Al", "P", "Al", "P", "Al", "P", "Al", "P", "Al", "P", "Al", "P", "Al", "P", "Al", "P", "P", "P", "P", "Al", "Al", "Al", "Al", "P", "Al", "Al", "P", "P", "P", "Al", "P", "P", "Al", "Al", "Mo", "N", "N", "N", "N", "N", "N", "N", "N", "Mo", "Mo", "Mo", "Mo", "Mo", "Mo", "Mo", "N", "N", "N", "N", "N", "N", "N", "N", "Mo", "Mo", "Mo", "Mo", "Mo", "Mo", "Mo", "Mo", "N", "N", "N", "N", "N", "N", "N", "N", "Mo", "Mo", "Mo", "Mo", "Mo", "Mo", "Mo", "Mo", "N", "N", "N", "N", "N", "N", "N", "N", "Mo", "Mo", "Mo", "Mo", "Mo", "Mo", "Mo", "Mo"], "cartesian_positions_angstrom": [[-9.139, 2.8, -17.657], [-7.78, 5.678, -17.838], [-6.329, 2.797, -17.597], [-3.333, 2.829, -17.64], [-10.651, 5.427, -17.772], [-4.777, 5.432, -17.822], [-0.495, 2.851, -17.543], [-1.946, 5.661, -17.702], [-6.141, 0.912, -16.408], [-9.373, 0.983, -16.418], [-0.348, 1.047, -16.29], [-3.543, 1.088, -16.307], [-7.804, 3.324, -16.19], [-4.751, 3.523, -16.169], [-2.022, 3.459, -16.114], [-10.532, 3.488, -16.126], [-6.415, 4.622, -15.362], [-9.05, 4.653, -15.294], [-7.744, 1.659, -15.267], [-0.417, 4.608, -15.202], [-3.458, 4.677, -15.152], [-1.95, 1.815, -15.008], [-5.003, 1.903, -14.968], [-10.513, 1.87, -14.911], [-7.718, 5.518, -14.084], [-0.134, 5.242, -13.47], [-3.745, 5.318, -13.416], [-5.577, 1.301, -13.41], [-9.92, 1.242, -13.38], [-1.915, 1.302, -13.342], [-7.746, 4.201, -11.857], [-9.651, 2.791, -11.617], [-5.838, 2.814, -11.619], [-1.933, 2.734, -11.473], [-0.019, 4.046, -11.491], [-3.852, 4.053, -11.487], [-7.74, 5.438, -9.807], [-9.64, 1.376, -9.706], [-5.836, 1.377, -9.719], [-1.935, 1.331, -9.606], [-11.58, 5.496, -9.638], [-3.895, 5.498, -9.63], [-9.651, 2.729, -7.755], [-5.829, 2.726, -7.761], [-1.934, 2.762, -7.718], [-7.738, 4.122, -7.801], [-11.586, 4.105, -7.723], [-3.893, 4.102, -7.721], [0.007, 0.008, -5.796], [-1.936, 1.372, -5.803], [-7.74, -0.01, -5.826], [-9.664, 1.374, -5.811], [-3.88, 0.008, -5.796], [-5.816, 1.374, -5.814], [-9.673, 2.736, -3.869], [0.0, 4.104, -3.869], [-5.804, 2.736, -3.869], [-7.738, 4.104, -3.869], [-1.935, 2.736, -3.869], [-3.869, 4.104, -3.869], [-7.738, 0.0, -1.935], [-9.673, 1.368, -1.935], [-3.869, 0.0, -1.935], [-5.804, 1.368, -1.935], [0.0, 0.0, -1.935], [-1.935, 1.368, -1.935], [-5.804, 2.736, 0.0], [-7.738, 4.104, 0.0], [-1.935, 2.736, 0.0], [-3.869, 4.104, 0.0], [-9.673, 2.736, 0.0], [-11.608, 4.104, 0.0], [-3.869, 0.0, 1.935], [-5.804, 1.368, 1.935], [0.0, 0.0, 1.935], [-1.935, 1.368, 1.935], [-7.738, 0.0, 1.935], [-9.673, 1.368, 1.935], [-1.935, 2.736, 3.869], [-3.869, 4.104, 3.869], [-9.673, 2.736, 3.869], [-11.608, 4.104, 3.869], [-5.804, 2.736, 3.869], [-7.738, 4.104, 3.869], [-0.011, 0.002, 5.818], [-1.936, 1.375, 5.812], [-7.718, 0.001, 5.816], [-9.669, 1.359, 5.786], [-3.879, 0.017, 5.774], [-5.806, 1.392, 5.836], [-3.879, 4.123, 7.676], [-7.721, 4.102, 7.767], [-0.01, 4.096, 7.766], [-9.67, 2.763, 7.684], [-5.795, 2.726, 7.824], [-1.947, 2.75, 7.753], [-3.893, 5.551, 9.55], [-9.683, 1.301, 9.513], [-7.713, 5.509, 9.693], [-0.017, 5.494, 9.689], [-5.823, 1.428, 9.84], [-1.915, 1.386, 9.701], [-3.802, 3.904, 11.163], [-9.751, 2.569, 11.42], [-7.908, 4.0, 11.543], [-11.513, 4.124, 11.657], [-5.863, 2.821, 11.945], [-1.8, 2.689, 11.708], [-3.992, 5.21, 13.183], [-9.782, 1.771, 13.082], [-8.288, 4.502, 13.184], [-3.972, 1.632, 13.334], [-11.261, 4.564, 13.346], [-6.765, 1.724, 13.354], [-1.119, 1.875, 13.294], [-5.567, 4.254, 13.484], [-2.458, 4.452, 13.74], [-9.605, 5.621, 14.293], [-8.486, 2.512, 14.508], [-7.005, 5.576, 14.321], [-11.107, 2.636, 14.48], [-1.009, 5.775, 14.473], [-2.664, 2.529, 14.66], [-5.23, 2.52, 14.738], [-9.685, 3.68, 15.836], [-6.899, 3.558, 15.694], [-1.062, 3.555, 15.76], [-11.131, 0.453, 15.878], [-8.173, 0.847, 15.864], [-5.422, 0.652, 15.818], [-2.344, 0.805, 15.928], [-3.886, 3.574, 16.055], [-8.075, 4.415, 17.21], [-6.565, 1.926, 16.997], [-11.312, 4.288, 17.149], [-9.834, 1.829, 16.794], [-2.311, 4.449, 17.245], [-0.768, 1.851, 16.902], [-5.527, 4.365, 17.122], [-4.003, 1.722, 16.891], [-6.739, 5.618, 18.348], [-5.181, 2.639, 18.449], [-9.662, 5.465, 18.166], [-8.267, 2.558, 18.243], [-0.906, 5.575, 18.412], [-11.018, 2.556, 18.444], [-3.948, 5.447, 18.277], [-2.382, 2.496, 18.293], [-9.456, 3.805, 19.509], [-8.301, 0.768, 19.678], [-1.01, 3.65, 19.411], [-10.86, 0.755, 19.725], [-3.593, 3.778, 19.491], [-2.499, 0.75, 19.723], [-6.82, 3.676, 19.39], [-5.127, 0.775, 19.877], [-8.086, 4.443, 20.959], [-6.726, 1.996, 20.648], [-11.11, 4.419, 20.852], [-9.587, 2.021, 20.796], [-2.286, 4.409, 21.006], [-0.922, 1.919, 20.726], [-5.321, 4.382, 20.818], [-3.764, 2.009, 20.87], [-11.087, 2.616, 22.19], [-9.573, 5.668, 21.945], [-2.258, 2.619, 22.288], [-0.844, 5.209, 22.28], [-5.204, 2.642, 22.231], [-3.723, 5.626, 22.048], [-8.018, 2.603, 22.227], [-6.621, 5.162, 22.244]]}}, {"contact_face": "(111)", "contact_strains_percent": [3.3, 1.2], "area_angstrom2": 84.7, "formula": "Al52Mo51N61P48", "electron_barrier_eV": 0.43, "hole_barrier_eV": 1.83, "interface_energy_J_per_m2": 0.14, "rough_electron_barriers_at_the_semiconductors_upper_and_lower_faces_from_the_field_in_its_middle_eV": [0.75, 0.11], "k_mesh": [6, 2, 1], "largest_force_eV_per_angstrom": 0.154, "relaxation_settled": true, "thickest_mixed_layer_angstrom": 0.9, "contact_atoms": 112, "contact_atoms_over_3.6_angstrom_from_the_semiconductors": 68, "structure_from_the_learned_potential": {"lattice_angstrom": [[0.0, 5.472, 0.0], [-15.477, 0.0, 0.0], [-3.791, -3.022, 38.222]], "species": ["N", "N", "N", "N", "N", "N", "N", "N", "N", "N", "Mo", "Mo", "Mo", "Mo", "Mo", "Mo", "Mo", "Mo", "Mo", "Mo", "N", "N", "N", "N", "N", "N", "N", "N", "N", "N", "Al", "Al", "Al", "Al", "P", "P", "P", "P", "P", "Al", "Al", "P", "Al", "Al", "Al", "Al", "Al", "Al", "P", "P", "P", "P", "Al", "P", "Al", "P", "Al", "P", "Al", "P", "Al", "P", "Al", "P", "Al", "P", "Al", "P", "Al", "P", "Al", "P", "Al", "P", "Al", "P", "Al", "P", "Al", "P", "Al", "P", "Al", "P", "Al", "P", "Al", "P", "Al", "P", "Al", "P", "Al", "P", "Al", "P", "Al", "P", "Al", "P", "Al", "P", "Al", "P", "Al", "P", "Al", "P", "P", "P", "P", "P", "Al", "Al", "Al", "Al", "Al", "P", "Al", "Al", "Al", "P", "P", "P", "N", "N", "Al", "Al", "P", "P", "Al", "Al", "Mo", "Mo", "N", "N", "N", "N", "N", "N", "N", "N", "N", "Mo", "Mo", "Mo", "Mo", "Mo", "Mo", "Mo", "Mo", "Mo", "N", "N", "N", "N", "N", "N", "N", "N", "N", "N", "Mo", "Mo", "Mo", "Mo", "Mo", "Mo", "Mo", "Mo", "Mo", "Mo", "N", "N", "N", "N", "N", "N", "N", "N", "N", "N", "Mo", "Mo", "Mo", "Mo", "Mo", "Mo", "Mo", "Mo", "Mo", "Mo", "N", "N", "N", "N", "N", "N", "N", "N", "N", "N", "Mo", "Mo", "Mo", "Mo", "Mo", "Mo", "Mo", "Mo", "Mo", "Mo"], "cartesian_positions_angstrom": [[-8.889, 2.69, -15.571], [-5.724, 2.637, -15.51], [-7.366, 5.837, -15.609], [-15.197, 2.705, -15.445], [-13.537, 5.677, -15.565], [-4.43, 5.188, -15.251], [-1.088, 5.257, -15.306], [-12.145, 2.793, -15.538], [-10.306, 5.935, -15.682], [-2.758, 2.034, -15.134], [-1.4, 3.448, -14.309], [-10.466, 3.538, -14.402], [-13.594, 3.784, -14.348], [-7.429, 3.422, -14.203], [-4.11, 3.361, -14.174], [-11.846, 0.55, -14.25], [-2.78, 0.254, -13.998], [-5.997, 5.672, -13.973], [-15.053, 0.668, -13.979], [-8.841, 0.344, -14.069], [-10.379, 1.622, -13.26], [-13.57, 1.778, -13.252], [-1.153, 1.455, -13.069], [-15.133, 4.399, -13.029], [-4.439, 1.337, -13.016], [-7.326, 1.504, -13.048], [-5.851, 3.963, -12.941], [-8.959, 4.07, -12.98], [-11.978, 4.393, -13.074], [-2.723, 3.884, -12.753], [-5.813, 2.242, -12.164], [-9.736, 2.697, -11.899], [-1.815, 2.589, -11.753], [-13.508, 2.44, -11.508], [-15.344, 3.896, -11.374], [-11.709, 3.937, -11.41], [-5.807, 1.489, -9.822], [-9.648, 1.431, -9.82], [-1.94, 1.373, -9.713], [0.006, 5.439, -9.63], [-11.586, 5.47, -9.653], [-13.533, 1.257, -9.532], [-3.895, 0.278, -9.316], [-7.733, 0.313, -9.3], [-9.696, 2.717, -7.783], [-1.899, 2.716, -7.738], [-5.804, 2.758, -7.762], [-13.528, 2.737, -7.702], [-0.003, 4.084, -7.712], [-11.579, 4.097, -7.737], [-3.862, 4.077, -7.738], [-7.743, 4.089, -7.747], [-11.598, -0.002, -5.782], [-13.532, 1.36, -5.798], [-7.743, 0.008, -5.764], [-9.659, 1.372, -5.842], [-3.867, 0.007, -5.764], [-5.804, 1.372, -5.852], [0.007, 0.001, -5.776], [-1.942, 1.361, -5.819], [-9.673, 2.736, -3.869], [-11.608, 4.104, -3.869], [-5.804, 2.736, -3.869], [-7.738, 4.104, -3.869], [-1.935, 2.736, -3.869], [-3.869, 4.104, -3.869], [-13.542, 2.736, -3.869], [0.0, 4.104, -3.869], [-7.738, 0.0, -1.935], [-9.673, 1.368, -1.935], [-3.869, 0.0, -1.935], [-5.804, 1.368, -1.935], [0.0, 0.0, -1.935], [-1.935, 1.368, -1.935], [-11.608, 0.0, -1.935], [-13.542, 1.368, -1.935], [-5.804, 2.736, 0.0], [-7.738, 4.104, 0.0], [-1.935, 2.736, 0.0], [-3.869, 4.104, 0.0], [-13.542, 2.736, 0.0], [0.0, 4.104, 0.0], [-9.673, 2.736, 0.0], [-11.608, 4.104, 0.0], [-3.869, 0.0, 1.935], [-5.804, 1.368, 1.935], [0.0, 0.0, 1.935], [-1.935, 1.368, 1.935], [-11.608, 0.0, 1.935], [-13.542, 1.368, 1.935], [-7.738, 0.0, 1.935], [-9.673, 1.368, 1.935], [-1.935, 2.736, 3.869], [-3.869, 4.104, 3.869], [-13.542, 2.736, 3.869], [0.0, 4.104, 3.869], [-9.673, 2.736, 3.869], [-11.608, 4.104, 3.869], [-5.804, 2.736, 3.869], [-7.738, 4.104, 3.869], [-0.002, -0.027, 5.827], [-1.944, 1.345, 5.8], [-11.612, 0.04, 5.738], [-13.56, 1.361, 5.813], [-7.722, 0.011, 5.781], [-9.658, 1.37, 5.792], [-3.892, -0.018, 5.837], [-5.804, 1.39, 5.849], [-11.61, 4.105, 7.597], [-7.746, 4.166, 7.732], [-15.445, 4.048, 7.787], [-3.903, 4.064, 7.814], [-9.668, 2.784, 7.684], [-1.936, 2.717, 7.723], [-13.504, 2.706, 7.757], [-5.853, 2.726, 7.83], [-11.603, 5.476, 9.467], [-1.937, 1.19, 9.523], [-7.91, 5.601, 9.623], [-15.447, 5.421, 9.725], [-3.917, 5.436, 9.755], [-9.796, 1.574, 9.694], [-13.521, 1.367, 9.769], [-5.88, 1.367, 9.836], [-8.375, 4.428, 10.962], [-11.662, 4.364, 10.964], [-10.022, 3.483, 11.253], [-1.724, 2.338, 11.486], [-15.362, 3.835, 11.571], [-3.541, 3.85, 11.566], [-13.018, 3.229, 11.615], [-5.464, 2.528, 11.889], [-12.606, 0.551, 12.14], [-7.998, 4.595, 12.762], [-1.8, 1.424, 13.12], [-6.362, 3.709, 13.132], [-9.631, 3.643, 13.14], [-14.236, 1.146, 13.123], [-4.949, 1.327, 13.215], [-0.199, 4.022, 13.264], [-7.94, 0.935, 13.206], [-3.358, 4.106, 13.276], [-11.081, 1.086, 13.231], [-12.694, 2.238, 14.124], [-13.89, 4.785, 14.192], [-1.834, 5.247, 14.26], [-0.106, 1.981, 14.28], [-4.85, 5.162, 14.299], [-11.249, 4.737, 14.232], [-3.359, 2.1, 14.415], [-9.373, 1.862, 14.357], [-6.605, 1.871, 14.466], [-0.226, 5.618, 15.592], [-1.652, 2.946, 15.537], [-5.027, 2.919, 15.611], [-14.165, 3.111, 15.476], [-11.1, 2.925, 15.307], [-12.656, 0.5, 15.496], [-3.35, 5.185, 15.714], [-9.583, 5.5, 15.472], [-6.443, 5.499, 15.632], [-8.037, 2.909, 15.683], [-10.801, 1.331, 16.558], [-9.769, 3.757, 16.709], [-14.293, 1.406, 16.704], [-12.463, 4.077, 16.452], [-2.004, 1.114, 16.575], [-0.148, 3.782, 16.864], [-4.822, 1.049, 16.541], [-3.299, 3.427, 16.753], [-8.108, 1.041, 16.529], [-6.515, 3.761, 16.945], [-9.454, 2.039, 18.007], [-8.21, 4.72, 17.959], [-12.589, 2.212, 17.773], [-11.14, 5.079, 17.708], [-0.48, 1.855, 17.972], [-14.007, 4.904, 17.814], [-3.446, 1.705, 18.144], [-1.859, 4.691, 17.891], [-6.469, 1.692, 17.911], [-4.778, 4.606, 17.984], [-12.444, 0.181, 19.235], [-11.09, 3.243, 19.029], [-0.157, -0.166, 19.075], [-14.28, 2.935, 18.895], [-3.315, -0.072, 19.348], [-1.982, 2.961, 19.187], [-6.499, -0.146, 19.094], [-5.215, 2.876, 19.118], [-9.783, 0.144, 19.255], [-7.833, 2.942, 19.086], [-11.13, 1.541, 20.164], [-9.416, 3.808, 20.245], [-14.148, 1.153, 20.187], [-12.808, 3.871, 20.152], [-1.632, 0.922, 20.314], [-0.301, 3.552, 20.382], [-5.014, 0.877, 20.37], [-3.614, 3.426, 20.478], [-8.11, 0.923, 20.382], [-6.538, 3.186, 20.743], [-14.31, 4.709, 21.461], [-12.586, 1.49, 21.804], [-2.025, 4.499, 21.417], [-0.11, 1.648, 21.715], [-5.21, 4.611, 21.443], [-3.272, 1.439, 21.567], [-7.842, 4.631, 21.442], [-6.57, 1.502, 21.88], [-11.09, 4.528, 21.39], [-9.873, 1.399, 21.816]]}, "structure_relaxed_in_r2scan": {"lattice_angstrom": [[0.0, 5.472, 0.0], [-15.477, 0.0, 0.0], [-3.755, -3.105, 38.156]], "species": ["N", "N", "N", "N", "N", "N", "N", "N", "N", "N", "Mo", "Mo", "Mo", "Mo", "Mo", "Mo", "Mo", "Mo", "Mo", "Mo", "N", "N", "N", "N", "N", "N", "N", "N", "N", "N", "Al", "Al", "Al", "Al", "P", "P", "P", "P", "P", "Al", "Al", "P", "Al", "Al", "Al", "Al", "Al", "Al", "P", "P", "P", "P", "Al", "P", "Al", "P", "Al", "P", "Al", "P", "Al", "P", "Al", "P", "Al", "P", "Al", "P", "Al", "P", "Al", "P", "Al", "P", "Al", "P", "Al", "P", "Al", "P", "Al", "P", "Al", "P", "Al", "P", "Al", "P", "Al", "P", "Al", "P", "Al", "P", "Al", "P", "Al", "P", "Al", "P", "Al", "P", "Al", "P", "Al", "P", "Al", "P", "P", "P", "P", "P", "Al", "Al", "Al", "Al", "Al", "P", "Al", "Al", "Al", "P", "P", "P", "N", "N", "Al", "Al", "P", "P", "Al", "Al", "Mo", "Mo", "N", "N", "N", "N", "N", "N", "N", "N", "N", "Mo", "Mo", "Mo", "Mo", "Mo", "Mo", "Mo", "Mo", "Mo", "N", "N", "N", "N", "N", "N", "N", "N", "N", "N", "Mo", "Mo", "Mo", "Mo", "Mo", "Mo", "Mo", "Mo", "Mo", "Mo", "N", "N", "N", "N", "N", "N", "N", "N", "N", "N", "Mo", "Mo", "Mo", "Mo", "Mo", "Mo", "Mo", "Mo", "Mo", "Mo", "N", "N", "N", "N", "N", "N", "N", "N", "N", "N", "Mo", "Mo", "Mo", "Mo", "Mo", "Mo", "Mo", "Mo", "Mo", "Mo"], "cartesian_positions_angstrom": [[-8.789, 2.683, -15.456], [-5.708, 2.703, -15.424], [-7.28, 5.837, -15.484], [-15.145, 2.69, -15.496], [-13.629, 5.758, -15.598], [-4.424, 5.29, -15.244], [-1.061, 5.442, -15.35], [-12.124, 2.882, -15.492], [-10.278, 5.89, -15.626], [-2.672, 2.204, -15.006], [-1.147, 3.624, -14.203], [-10.41, 3.551, -14.392], [-13.738, 3.771, -14.3], [-7.328, 3.441, -14.139], [-4.112, 3.483, -14.087], [-11.866, 0.625, -14.216], [-2.716, 0.339, -13.969], [-5.91, 5.728, -13.862], [-15.07, 0.662, -13.979], [-8.804, 0.377, -13.988], [-10.302, 1.652, -13.242], [-13.578, 1.788, -13.213], [-1.096, 1.569, -13.033], [-15.102, 4.504, -12.878], [-4.404, 1.438, -12.947], [-7.247, 1.532, -12.96], [-5.79, 4.028, -12.823], [-8.88, 4.105, -12.939], [-11.984, 4.433, -13.128], [-2.666, 3.976, -12.736], [-5.775, 2.293, -12.016], [-9.71, 2.746, -11.829], [-1.826, 2.639, -11.726], [-13.522, 2.468, -11.489], [-15.353, 3.934, -11.267], [-11.712, 3.968, -11.47], [-5.874, 1.419, -9.774], [-9.612, 1.414, -9.805], [-1.961, 1.409, -9.68], [-0.007, 5.498, -9.559], [-11.555, 5.499, -9.686], [-13.52, 1.279, -9.507], [-3.922, 0.268, -9.379], [-7.77, -0.057, -9.79], [-9.642, 2.702, -7.8], [-1.933, 2.747, -7.716], [-5.868, 2.737, -7.777], [-13.508, 2.773, -7.703], [-0.009, 4.092, -7.677], [-11.552, 4.102, -7.76], [-3.901, 4.081, -7.757], [-7.751, 4.13, -7.78], [-11.584, -0.007, -5.813], [-13.525, 1.37, -5.794], [-7.746, -0.006, -5.813], [-9.661, 1.378, -5.828], [-3.888, 0.004, -5.794], [-5.814, 1.377, -5.834], [0.006, 0.018, -5.775], [-1.951, 1.364, -5.805], [-9.673, 2.736, -3.869], [-11.608, 4.104, -3.869], [-5.804, 2.736, -3.869], [-7.738, 4.104, -3.869], [-1.935, 2.736, -3.869], [-3.869, 4.104, -3.869], [-13.542, 2.736, -3.869], [0.0, 4.104, -3.869], [-7.738, 0.0, -1.935], [-9.673, 1.368, -1.935], [-3.869, 0.0, -1.935], [-5.804, 1.368, -1.935], [0.0, 0.0, -1.935], [-1.935, 1.368, -1.935], [-11.608, 0.0, -1.935], [-13.542, 1.368, -1.935], [-5.804, 2.736, 0.0], [-7.738, 4.104, 0.0], [-1.935, 2.736, 0.0], [-3.869, 4.104, 0.0], [-13.542, 2.736, 0.0], [0.0, 4.104, 0.0], [-9.673, 2.736, 0.0], [-11.608, 4.104, 0.0], [-3.869, 0.0, 1.935], [-5.804, 1.368, 1.935], [0.0, 0.0, 1.935], [-1.935, 1.368, 1.935], [-11.608, 0.0, 1.935], [-13.542, 1.368, 1.935], [-7.738, 0.0, 1.935], [-9.673, 1.368, 1.935], [-1.935, 2.736, 3.869], [-3.869, 4.104, 3.869], [-13.542, 2.736, 3.869], [0.0, 4.104, 3.869], [-9.673, 2.736, 3.869], [-11.608, 4.104, 3.869], [-5.804, 2.736, 3.869], [-7.738, 4.104, 3.869], [0.002, -0.023, 5.836], [-1.942, 1.352, 5.794], [-11.605, 0.044, 5.742], [-13.556, 1.366, 5.802], [-7.72, 0.002, 5.801], [-9.652, 1.374, 5.791], [-3.891, -0.018, 5.854], [-5.804, 1.389, 5.843], [-11.597, 4.108, 7.591], [-7.742, 4.171, 7.758], [-15.436, 4.064, 7.783], [-3.907, 4.064, 7.813], [-9.659, 2.784, 7.7], [-1.933, 2.738, 7.722], [-13.498, 2.716, 7.752], [-5.85, 2.718, 7.841], [-11.586, 5.467, 9.48], [-1.942, 1.191, 9.486], [-7.925, 5.602, 9.679], [-15.434, 5.449, 9.732], [-3.913, 5.422, 9.782], [-9.807, 1.585, 9.713], [-13.494, 1.396, 9.754], [-5.878, 1.355, 9.838], [-8.41, 4.412, 10.982], [-11.664, 4.353, 10.965], [-10.037, 3.461, 11.287], [-1.741, 2.358, 11.439], [-15.382, 3.853, 11.523], [-3.556, 3.838, 11.585], [-13.051, 3.237, 11.608], [-5.466, 2.508, 11.9], [-12.589, 0.545, 12.138], [-8.033, 4.571, 12.789], [-1.791, 1.422, 13.048], [-6.395, 3.663, 13.106], [-9.651, 3.595, 13.167], [-14.23, 1.197, 13.029], [-4.924, 1.29, 13.204], [-0.191, 4.085, 13.219], [-7.916, 0.908, 13.144], [-3.352, 4.149, 13.289], [-11.061, 1.038, 13.254], [-12.616, 2.246, 14.09], [-13.924, 4.812, 14.221], [-1.77, 5.266, 14.243], [-0.105, 1.917, 14.155], [-4.905, 5.144, 14.273], [-11.233, 4.674, 14.258], [-3.316, 2.141, 14.416], [-9.393, 1.775, 14.346], [-6.608, 1.834, 14.45], [-0.102, 5.746, 15.543], [-1.562, 2.955, 15.479], [-4.956, 2.902, 15.616], [-14.196, 3.141, 15.345], [-11.081, 2.821, 15.378], [-12.612, 0.466, 15.481], [-3.33, 5.239, 15.642], [-9.6, 5.372, 15.514], [-6.532, 5.427, 15.605], [-8.06, 2.846, 15.69], [-10.771, 1.229, 16.587], [-9.722, 3.676, 16.783], [-14.163, 1.508, 16.691], [-12.478, 3.988, 16.454], [-1.93, 1.135, 16.482], [-0.045, 3.809, 16.868], [-4.944, 1.004, 16.389], [-3.18, 3.474, 16.728], [-8.157, 0.997, 16.493], [-6.499, 3.687, 16.902], [-9.425, 1.861, 18.061], [-8.163, 4.594, 17.985], [-12.519, 2.176, 17.79], [-11.232, 4.939, 17.864], [-0.395, 1.982, 17.874], [-13.979, 5.014, 17.761], [-3.451, 1.716, 18.007], [-1.744, 4.714, 17.871], [-6.471, 1.598, 17.898], [-4.78, 4.544, 17.973], [-12.632, 0.098, 19.418], [-10.941, 3.088, 19.05], [-0.028, -0.193, 19.14], [-14.209, 2.907, 18.89], [-3.251, -0.094, 19.295], [-1.985, 2.938, 19.075], [-6.464, -0.224, 19.097], [-5.198, 2.815, 19.025], [-9.752, -0.081, 19.266], [-7.745, 2.823, 19.034], [-11.079, 1.339, 20.117], [-9.325, 3.623, 20.336], [-14.263, 1.197, 20.097], [-12.661, 3.703, 20.184], [-1.628, 0.943, 20.227], [-0.25, 3.569, 20.297], [-4.974, 0.797, 20.352], [-3.603, 3.49, 20.365], [-8.073, 0.78, 20.41], [-6.51, 3.12, 20.691], [-14.186, 4.598, 21.493], [-12.494, 1.381, 21.848], [-1.953, 4.436, 21.303], [-0.139, 1.634, 21.788], [-5.177, 4.531, 21.484], [-3.228, 1.324, 21.514], [-7.761, 4.562, 21.528], [-6.505, 1.485, 21.898], [-10.996, 4.401, 21.396], [-9.818, 1.33, 21.743]]}}], "notes_on_the_results": {"notes": ["the relaxation of cell 2 stopped before it had settled, so those values aren't a fully relaxed interface's", "at this strain the contact's ideal crystal is unstable, and distorts in the cell as it does in the bulk; the interface energy is rough, since a thin film needn't distort just as that bulk does, and each 0.03 eV an atom between them is worth about 0.3 J/m², or 33% of a typical 1 J/m²", "a negative interface energy may mean that the two crystals gain by reacting, or may come from where a free chemical potential was put in its range. The barrier is that of the arrangements found, and another search could give a different one", "the search could add or remove atoms at the chemical potentials given, as if from a reservoir, and the interface energy includes what that gained; had the two crystals been their only source, with pure elements left over, the same cells would give 0.37 J/m², or less if those elements reacted in turn", "the learned potential has this contact's own cell up to 44% from r²SCAN's, so its choice of cells is less sure"]}, "run_times": ["structure search with the learned potential PET-MAD, 7 runs (105 to 276 atoms): 544 to 1,114 s each on 16 vCPUs (AMD EPYC, Intel Xeon).", "r²SCAN relaxation in our DFT code, 3 runs (172 to 237 atoms): 644 to 1,062 s each on 16 vCPUs (AMD EPYC, Intel Xeon).", "r²SCAN single point in our DFT code (237 atoms): 924 s on 16 vCPUs (AMD EPYC).", "r²SCAN single point in our DFT code, 2 runs (172 to 212 atoms): 113 to 343 s each on 16 vCPUs (AMD EPYC).", "r²SCAN single points of the bulk references in our DFT code (2 atoms): 6 s on 16 vCPUs (AMD EPYC).", "relaxation of the strained bulk contact with the learned potential PET-MAD, 3 runs (2 atoms): 14 to 19 s each on 4 vCPUs (Intel Xeon).", "relaxations of a shaken bulk supercell with the learned potential PET-MAD, 3 runs (64 to 88 atoms): 54 to 109 s each on 16 vCPUs (AMD EPYC, Intel Xeon).", "r²SCAN relaxation of a bulk supercell of the contact in our DFT code, 4 runs (64 to 88 atoms): 97 to 613 s each on 16 vCPUs (AMD EPYC, Intel Xeon).", "r²SCAN single point of a bulk supercell of the contact in our DFT code, 6 runs (64 to 88 atoms): 42 to 710 s each on 16 vCPUs (AMD EPYC, Intel Xeon)."]}